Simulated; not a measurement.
{"formula": "Ag2IrCl2F4", "space_group": "P-1", "property": "magnetic ground state among collinear orders", "method": {"name": "r²SCAN", "program": "The DFT code, and the DFT code for spin–orbit coupling, in r²SCAN's locally collinear form", "known_error": "On insulators without a U in our tests, it told rightly whether a magnet has a net moment or is an antiferromagnet in 124 of 135, missed measured ordered moments by 0.4 μB on average, and gave an order to 9 of 22 that really have none. Its competing phases and elements may have used any of our builds. Put on one zero, their energies agreed within 0.13 meV per atom in nine of ten, but about one magnetic run in fifty ended in another state."}, "notes": ["The moments are spins alone, and a site's is that within a sphere whose radius is about 0.4 of its atom's shortest bond. That holds only a third to three quarters of a 4d or 5d ion's spin.", "A label such as F1 counts that element's sites, in the structure's order.", "The values with spin–orbit coupling rest on a further run, with no atom moved and the spins started along c. All the others leave it out.", "The magnetic orders were compared without spin–orbit coupling, which is strong on Ir, and can change which is lowest."], "caution": "Some of these results are doubtful; see the notes after them.", "values": {"magnetic_order": "antiferromagnetic", "kind_of_order_is_decided_in_this_method": false, "net_moment_μB_per_formula_unit": 0.0, "site_moments_μB": {"Ir": [0.5, -0.5], "F1": [0.07, -0.07], "F2": [0.06, -0.06]}, "with_spin_orbit": {"sizes_of_spin_moments_μB": {"Ir": 0.34}}, "without_it_on_the_same_k_points": {"sizes_of_spin_moments_μB": {"Ir": 0.5}}, "list_of_orders_from_another_structure_or_filling": [{"order": "the ground state's order (spins opposed in none of the Ir–Ir pairs at 5.62 Å, all at 5.89 Å and half at 6.23 Å)", "energy_meV_per_magnetic_atom": -1.4}, {"order": "spins opposed in all of the Ir–Ir pairs at 5.62 Å, all at 5.89 Å and half at 6.23 Å", "energy_meV_per_magnetic_atom": -1.2}, {"order": "parallel spins", "energy_meV_per_magnetic_atom": 0}, {"order": "spins opposed in none of the Ir–Ir pairs at 5.62 Å, none at 5.89 Å and all at 6.23 Å", "energy_meV_per_magnetic_atom": 0.1}]}, "structure": {"cell": {"a": 5.612, "b": 5.895, "c": 6.222, "alpha": 61.91, "beta": 89.61, "gamma": 64.43}, "sites": [["Ag", "2i", 0.2025, 0.5613, 0.6936], ["Ir", "1a", 0, 0, 0], ["Cl", "2i", 0.2379, 0.0374, 0.6871], ["F", "2i", 0.1265, 0.2193, 0.071], ["F", "2i", 0.3127, 0.6373, 0.2519]], "relaxed_in": "r²SCAN", "starting_structure": "a calculated one from the Alexandria database"}, "ground_state": {"method": "r²SCAN", "program": "The DFT code, and the DFT code for spin–orbit coupling, in r²SCAN's locally collinear form", "energy_above_hull_meV_per_atom": 0}, "notes_on_the_results": {"notes": ["By their coarse meshes of k-points, the list's energies can be several meV off.", "The runs in the list of orders had another structure, spin state or filling of the orbitals than the ground state, so their energies don't measure the coupling of its spins.", "The crystal's relaxation began in space group C2/m with 9 atoms in the primitive cell, and didn't keep that symmetry.", "The magnetic order is undecided, since the lowest states are too close to rank with confidence. One of them has a net moment of 1.0 μB per formula unit, and the values are for another. Spins are parallel out to 5.61 Å, and opposed in all of the Ir–Ir pairs at 5.90 Å and in all at 6.14 Å. The spins form alternating (010) layers, 4.5 Å apart.", "This is the lowest state found from 16 collinear starts. The list's distances and energies, per Ir, are from rougher runs with fewer k-points, on one structure from earlier in the search, far from the final one. With the two compared states relaxed and with the full k-points, this state lies 0.2 meV per Ir below parallel spins. In the rougher runs, an opposed order at −1.2 meV per Ir has a gap in r²SCAN that is 0.11 eV wider than parallel spins'. The list leaves out further states, from +0.2 up.", "Parallel spins gain 212 meV per Ir by a distortion that changes the crystal's symmetry, to which an opposed order led, and the comparison allows for that.", "Without a U, the gap in r²SCAN of a compound with moments on an open d shell can be several times too narrow.", "The two runs' gaps are 0.47 eV with the coupling and 0.39 eV without it. The gap with the coupling is given as it stands, so its difference from the ground state's own gap includes the change of PAW data. The spins' common axis was held where it started, and another may be lower in energy.", "With spin–orbit coupling, Ir's spin density can point many ways within each atom, and r²SCAN has no unique form for that. The run with it takes the locally collinear form, which follows the spin's direction at each point. The gap and Ir's spin can depend strongly on that choice, and on the code. The projected form, which is the DFT code's default and takes only the spin along one axis, tends to give narrower gaps, and the multicollinear form wider ones. None is known to be the most accurate.", "The integral of the spin density's size, whatever its direction, is 1.07 μB per formula unit with the coupling and 1.08 without it."]}}